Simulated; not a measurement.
{"formula": "Y5Si2B8", "space_group": "P4/mbm", "property": "orbital make-up of the electronic states", "method": {"name": "r²SCAN, with Löwdin's projections of the states", "program": "our DFT code", "known_error": "In our tests on 61 crystals, our DFT code and VASP agreed within 0.05 eV on a centre and 1 point on a share nine times in ten, but another choice of orbitals often changes a share by 10 to 60% of itself, and typically moves a centre by 0.1 eV, or by 0.3 for an early metal's d and 0.7 for a metal's p."}, "notes": ["Our DFT code projects the states on free atoms' orbitals, made orthogonal by Löwdin's method, and our own script averages over energy, so counts and shares are approximate.", "A shell's centre is the mean energy of the middle 80% of its filled states, over all its element's atoms, and its marks are the means around their 10% and 90% points. Its count includes its share of the bonds, so a formally empty shell has one too.", "Energies are from the Fermi level, and states are counted down to −17 eV. A shell may have gaps between its marks, so its centre is a mean and needn't be a level. Weight in a distant band can pull a mark far out, and the centre too.", "Densities of states are of both spins, and are converged to about 5%, except beside narrow peaks and in dips. Those at the Fermi level are averaged over about 0.1 eV, so beside a steep edge they take in its tail.", "The rest of the states lies in shells that aren't named, such as most elements' outer s, or in no orbital, as between the atoms. Most metals' empty p shells aren't projected on, so their neighbours' counts and shares take in part of that weight.", "The d shell of Y is wide enough to take in part of the neighbours' states, so its weight in the filled states and at the Fermi level can be too high."], "structure": {"cell": {"a": 7.238, "c": 8.119}, "sites": [["Y", "2a", 0, 0, 0], ["Y", "8k", 0.181, 0.681, 0.2763], ["Si", "4g", 0.3853, 0.8853, 0], ["B", "4e", 0, 0, 0.3391], ["B", "4h", 0.4091, 0.9091, 0.5], ["B", "8j", 0.0392, 0.1718, 0.5]], "relaxed_in": "r²SCAN", "starting_structure": "a calculated one from the Materials Project"}, "values": {"filled_shells": {"Y 4d": {"electrons_per_atom": 2.0, "centre_eV": -2.79, "lower_mark_eV": -7.9, "upper_mark_eV": -0.4}, "Si 3p": {"electrons_per_atom": 3.1, "centre_eV": -2.42, "lower_mark_eV": -5.0, "upper_mark_eV": -0.9}, "B 2p": {"electrons_per_atom": 2.4, "centre_eV": -4.68, "lower_mark_eV": -10.2, "upper_mark_eV": -1.5}}, "states_at_the_fermi_level_per_eV_per_atom": 0.29, "mean_states_per_eV_per_atom_in_ranges_from_the_fermi_level": {"−1.5 to 0 eV": 0.28, "−0.3 to 0 eV": 0.26, "0 to 0.3 eV": 0.21, "0 to 1.5 eV": 0.25}, "shares_at_the_fermi_level_percent": {"Y 4d": 60, "B 2p": 28, "Si 3p": 7, "the rest": 4}, "states_at_the_fermi_level_per_eV_per_atom_of_its_element": {"Y 4d": 0.52, "Si 3p": 0.16, "B 2p": 0.15}}, "ground_state": {"method": "r²SCAN", "program": "our DFT code", "energy_above_hull_meV_per_atom": 0, "magnetic_order": "none"}, "notes_on_the_results": {"notes": ["Within 1.5 eV of the Fermi level the density of states, per eV and atom and averaged over about 0.1 eV, is highest (0.50) at the lower end of that range. Within 1.5 eV of the Fermi level it is lowest (0.12) at +0.30 eV."]}, "run_times": {"this_property": ["Our DFT code, r²SCAN single point with density of states (30 atoms, 5×5×5 k-mesh, 648-point k-mesh for the density of states): 33 s on 16 vCPUs (AMD EPYC)."]}}